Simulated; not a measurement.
{"series": "The coherent twin boundary on (1 1 1) in zinc-blende InAs, by biaxial strain", "what_changes": "the biaxial strain", "about": "These values are gathered from the members' own records, and the series may have further members that aren't given here. A pair of members is compared in the methods that have both. The methods disagree on it if two put it in opposite orders, each by more than any stated margin, and it's otherwise too close to tell if one is within that margin. Signs are counted likewise. A percentage is null where the mean size is within the margin. Agreement between methods doesn't show that they're right.", "quantities": [{"quantity": "the fault's energy, in mJ/m²", "methods_and_checks": [{"for": ["−2% of biaxial strain", "+2% of biaxial strain"], "about": "r²SCAN relaxed a member in the DFT code, with plane waves and PAW, and any other functional is a single point on that structure, scaled to its own volume but for HSE06 and TASK. The strain lies in the fault's plane, and the crystal is free along the normal. Against measured intrinsic, I2 and single Shockley faults in 20 semiconductors, the median error was 10% (6 mJ/m²) in r²SCAN, 11% in HSE06, 18% in PBEsol and 29% in LDA. r²SCAN missed by a factor of 1.7 to 4.6 in ZnO, where it was low, and in GaN, InN, BeO, ZnS and ZnSe, where it was high. Other stackings' energies weren't checked. The effect of strain or of carriers hasn't been checked against measurements."}, {"for": ["none"], "about": "r²SCAN relaxed a member in the DFT code, with plane waves and PAW, and any other functional is a single point on that structure, scaled to its own volume but for HSE06 and TASK. Against measured intrinsic, I2 and single Shockley faults in 20 semiconductors, the median error was 10% (6 mJ/m²) in r²SCAN, 11% in HSE06, 18% in PBEsol and 29% in LDA. r²SCAN missed by a factor of 1.7 to 4.6 in ZnO, where it was low, and in GaN, InN, BeO, ZnS and ZnSe, where it was high. Other stackings' energies weren't checked."}], "members": [{"member": "−2% of biaxial strain", "r2SCAN": 11.1, "HSE06": 10.0, "PBEsol": 12.1, "LDA": 13.0}, {"member": "none", "r2SCAN": 14.6, "HSE06": 13.0, "PBEsol": 15.6, "LDA": 17.1}, {"member": "+2% of biaxial strain", "note": "In HSE06 the DFT code warned of gap_may_close. That is a numerical caution on a cell with little or no gap, and not a finding.", "r2SCAN": 18.3, "HSE06": 16.1, "PBEsol": 19.2, "LDA": 21.4}], "agreement": {"margin": 2.0, "all methods": {"on_each_member's_sign": {"agree": 3, "disagree": 0}, "on_each_pair's_order": {"agree": 3, "disagree": 0}}, "HSE06 against r2SCAN": {"on_each_member's_sign": {"agree": 3, "disagree": 0}, "on_each_pair's_order": {"agree": 3, "disagree": 0}, "mean_difference": -1.63, "mean_absolute_difference_as_percent_of_the_mean_size": 11.1, "mean_absolute_difference_in_changes_between_members_as_percent_of_their_mean_size": 15.3}, "PBEsol against r2SCAN": {"on_each_member's_sign": {"agree": 3, "disagree": 0}, "on_each_pair's_order": {"agree": 3, "disagree": 0}, "mean_difference": 0.967, "mean_absolute_difference_as_percent_of_the_mean_size": 6.6, "mean_absolute_difference_in_changes_between_members_as_percent_of_their_mean_size": 1.4}, "LDA against r2SCAN": {"on_each_member's_sign": {"agree": 3, "disagree": 0}, "on_each_pair's_order": {"agree": 3, "disagree": 0}, "mean_difference": 2.5, "mean_absolute_difference_as_percent_of_the_mean_size": 17.0, "mean_absolute_difference_in_changes_between_members_as_percent_of_their_mean_size": 16.7}}}, {"quantity": "the narrowing of the gap in the repeated cell, in eV", "methods_and_checks": [{"for": ["−2% of biaxial strain", "+2% of biaxial strain"], "about": "Repeating the fault confines an edge that it doesn't bind, which lessens a narrowing or makes it negative. A lone fault has no such part. r²SCAN relaxed a member in the DFT code, with plane waves and PAW, and any other functional is a single point on that structure, scaled to its own volume but for HSE06 and TASK. Against 12 measured falls of an exciton's energy at stacking faults, HSE06's narrowing had a median error of 23% (0.03 eV). It was within 15% for six of seven faults in 4H-SiC and 78% too large for the (4,1) fault, and 31 to 52% too small in GaN, ZnO and GaAs. Other boundaries' levels weren't checked. Cells half as long again moved five narrowings by 0.02 eV (14%) on average, and more than doubled 3C-SiC's, which is polar. The effect of strain or of carriers hasn't been checked against measurements."}, {"for": ["none"], "about": "Repeating the fault confines an edge that it doesn't bind, which lessens a narrowing or makes it negative. A lone fault has no such part. r²SCAN relaxed a member in the DFT code, with plane waves and PAW, and any other functional is a single point on that structure, scaled to its own volume but for HSE06 and TASK. Against 12 measured falls of an exciton's energy at stacking faults, HSE06's narrowing had a median error of 23% (0.03 eV). It was within 15% for six of seven faults in 4H-SiC and 78% too large for the (4,1) fault, and 31 to 52% too small in GaN, ZnO and GaAs. Other boundaries' levels weren't checked. Cells half as long again moved five narrowings by 0.02 eV (14%) on average, and more than doubled 3C-SiC's, which is polar."}], "members": [{"member": "−2% of biaxial strain", "HSE06": -0.003, "r2SCAN": -0.004, "TASK": -0.005}, {"member": "none", "HSE06": -0.011, "r2SCAN": -0.004, "TASK": -0.006}, {"member": "+2% of biaxial strain", "note": "In HSE06 the DFT code warned of gap_may_close. That is a numerical caution on a cell with little or no gap, and not a finding.", "HSE06": 0.045, "r2SCAN": 0.164, "TASK": -0.001}], "agreement": {"margin": 0.01, "all methods": {"on_each_member's_sign": {"agree": 0, "disagree": 0, "too_close_to_tell": 3}, "on_each_pair's_order": {"agree": 0, "disagree": 0, "too_close_to_tell": 3}}, "r2SCAN against HSE06": {"on_each_member's_sign": {"agree": 1, "disagree": 0, "too_close_to_tell": 2}, "on_each_pair's_order": {"agree": 2, "disagree": 0, "too_close_to_tell": 1}, "mean_difference": 0.0417, "mean_absolute_difference_as_percent_of_the_mean_size": 215.3, "mean_absolute_difference_in_changes_between_members_as_percent_of_their_mean_size": 214.3}, "TASK against HSE06": {"on_each_member's_sign": {"agree": 0, "disagree": 0, "too_close_to_tell": 3}, "on_each_pair's_order": {"agree": 0, "disagree": 0, "too_close_to_tell": 3}, "mean_difference": -0.0143, "mean_absolute_difference_as_percent_of_the_mean_size": 89.8, "mean_absolute_difference_in_changes_between_members_as_percent_of_their_mean_size": 91.1}}}]}